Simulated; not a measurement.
{"formula": "LiCuNb2O6", "space_group": "R3", "property": "spin–orbit splittings at the band edges", "method": {"name": "r²SCAN with spin–orbit coupling", "program": "dft", "known_error": "In our tests on 11 semiconductors with no atom heavier than tellurium, r²SCAN's split-off energies were typically 5% under the measured ones (in Carrier and Wei, arXiv:cond-mat/0403409), while its gaps are usually too narrow, and its spin splittings have had only one test against measurement (Sakano et al., arXiv:1205.3005)."}, "notes": ["The bands, and so the gap, were made self-consistent with spin–orbit coupling, with no atom moved.", "Coordinates of k are in the reciprocal axes of the conventional cell.", "The remaining notes are on the crystal's structure and ground state.", "r²SCAN binds monovalent Cu in oxides too weakly against divalent Cu and the metal, by about 0.1 eV for each Cu atom in our test against measurement. So it makes Cu₂O unstable against CuO and Cu, though the real one is stable.", "r²SCAN puts Cu's and Ag's filled d levels too high, so such a compound's gap is typically 0.8 to 1.5 eV too narrow, and can close."], "caution": "Some of these results are doubtful; see the notes after them.", "structure": {"cell": {"a": 5.174, "c": 14.036}, "sites": [["Li", "3a", 0, 0, 0], ["Cu", "3a", 0, 0, 0.4569], ["Nb", "3a", 0, 0, 0.2184], ["Nb", "3a", 0, 0, 0.7124], ["O", "9b", 0.0388, 0.3358, 0.2836], ["O", "9b", 0.0545, 0.7105, 0.7806]], "relaxed_in": "r²SCAN", "starting_structure": "a calculated one from the Alexandria database"}, "values": {"r²SCAN_gap_without_the_coupling_eV": 1.26, "r²SCAN_gap_with_the_coupling_eV": 1.21, "valence_top_at": "near k = (0.51, −0.47, 0.59)", "conduction_bottom_at": "near k = (0.13, 0.42, 1.02)", "valence_spin_splitting_meV": 23, "valence_spin_splitting_coefficient_α_eV_Å": 0.12, "conduction_spin_splitting_meV": 40}, "ground_state": {"method": "r²SCAN", "program": "dft", "energy_above_hull_meV_per_atom": 51, "magnetic_order": "none"}, "notes_on_the_results": {"notes": ["r²SCAN's gap with the coupling, 1.21 eV, is well under HSE06's with spin–orbit coupling, 2.35, which can make the spin splittings many times too large.", "Without the coupling, neither edge is a threefold level that lies clear of the other bands, so no split-off energy is given.", "Spins at the valence edge: the band's two branches lie 23 meV apart. The edge lies 0.189 Å⁻¹ from the zone-boundary point k = (0, 0.5, 1), where time reversal makes them meet, and 7.9 meV higher than the band there. Near that point they part by 2αk, with a linear coefficient α of 0.12 eV Å roughly along [3 2 1] and next to nothing across it. The spins keep mostly to one axis, along [1 1 2]. Their component along it makes up 97% of their squared length, with each direction of k weighted by its splitting squared. Rashba's pattern makes up 27% of the spins' squared length, with the same weights.", "Spins at the conduction edge: the band's two branches lie 40 meV apart. The edge lies 0.164 Å⁻¹ from the zone-boundary point k = (0, 0.5, 1), where time reversal makes them meet, and 41 meV lower than the band there. That is more than the splitting, so the edge has been moved by something else, and no linear coefficient describes it. Close to that point the band's branches part by 2αk, with α of 0.16 eV Å roughly along [1 0 0] and next to nothing across it, which doesn't count as the edge's."]}, "run_times": {"this_property": ["r²SCAN+SOC single point with band energies (10 atoms, 98 k-points, with a search for the band edges over many further k-points): 21 s on 16 vCPUs (Intel Xeon)."]}}